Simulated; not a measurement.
{"formula": "ErNiP", "space_group": "P6_3/mmc", "property": "electron–phonon coupling and superconductivity", "method": {"name": "Harmonic phonons and their coupling to the electrons by linear response in r²SCAN, without spin–orbit coupling, and then the isotropic Eliashberg equations, with an assumed μ* of 0.13, the conventional value (arXiv:cond-mat/9604124), which we take at the phonons' root mean square energy", "program": "our DFT code", "known_error": "In our tests on 39 superconductors it gave 0.3 to 5.5 times the measured transition temperature, and typically 1.3 times, on 20 its λ was typically 1.5 times the value inferred from experiment, and a few metals that hardly superconduct, or don't, got transitions of up to 12 K, but no crystal in those tests has 4f moments."}, "notes": ["The mesh of phonons stands for a supercell 12 Å wide. The electrons' smearing of 0.4 eV, with which the phonons were calculated, can hide a weak charge-density wave. For the sums over the Fermi surface, the phonons and their coupling were interpolated onto a much denser mesh.", "The 4f moments of Er, which would break the pairs and could remove any transition, are left out.", "A transition temperature of zero means that none was found down to 0.1 K.", "The remaining notes are on the crystal's structure and ground state.", "Er is calculated as trivalent, with its 4f electrons held in the core, so their moment and levels are left out. Its PAW file is pslibrary's, regenerated with an added f projector that was set by agreement with VASP."], "caution": "Some of these results are doubtful; see the notes after them.", "structure": {"cell": {"a": 3.854, "c": 15.211}, "sites": [["Er", "2a", 0, 0, 0], ["Er", "2b", 0, 0, 0.25], ["Ni", "4f", "1/3", "2/3", 0.1295], ["P", "4f", "1/3", "2/3", 0.6224]], "relaxed_in": "r²SCAN", "starting_structure": "a calculated one from the Materials Project"}, "values": {"electron_phonon_coupling_lambda": 0.33, "lambda_by_the_element_that_moves": {"Er": 0.13, "Ni": 0.1, "P": 0.1}, "three_lowest_branches_share_of_lambda_percent": 15, "most_strongly_coupled_share_of_the_zone_that_gives_half_of_lambda_percent": 34, "superconducting_temperature_without_4f_moments_K": 0.0, "superconducting_temperature_at_other_mu_star_without_4f_moments_K": {"0.10": 0.19, "0.16": 0}, "superconducting_temperature_anisotropic_without_4f_moments_K": 0.0, "sommerfeld_coefficient_with_phonon_enhancement_mJ_per_K2_per_mol_of_formula_units": 4.1, "states_of_both_spins_at_fermi_level_per_eV_per_atom": 0.44, "plasma_energy_eV": 3.7, "root_mean_square_fermi_speed_1e6_m_per_s": 0.44, "coupling_weighted_logarithmic_mean_phonon_energy_meV": 18, "coupling_weighted_root_mean_square_phonon_energy_meV": 24, "lambda_times_mean_square_phonon_energy_meV2": 190, "phonon_energy_below_which_half_of_lambda_lies_meV": 18, "highest_phonon_energy_meV": 48}, "ground_state": {"method": "r²SCAN", "program": "our DFT code", "energy_above_hull_meV_per_atom": 0, "magnetic_order_without_4f_moments": "none"}, "notes_on_the_results": {"notes": ["With an eighth of the points on the mesh for the Fermi surface, λ comes out within 1%. The full mesh's density of states is within 3% of the converged one. The phonons' own mesh wasn't refined. The phonons were calculated directly at none of the wavevectors that would double the primitive cell, so an instability there could be missed."]}, "run_times": {"this_property": ["Our DFT code, r²SCAN single point, 2 runs (12 atoms): 11 s (72 k-points) and 34 s (676 k-points) on 4 vCPUs (Intel Xeon).", "Our DFT code, r²SCAN relaxation (12 atoms, 300 k-points, 2 steps): 8 s on 16 vCPUs (AMD EPYC).", "Our DFT code, r²SCAN DFPT electron–phonon coupling with its ground state, Boltzmann resistivity and Eliashberg equations (12 atoms, 243 k-points, 9-point q-mesh, 4,608-point fine k- and q-mesh): 37 min on 60 vCPUs (Intel Xeon).", "Together these used 37 vCPU-hours."]}}